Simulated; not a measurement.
{"formula": "NbAu4Zn", "space_group": "P4/mmm", "property": "orbital make-up of the electronic states", "method": {"name": "r²SCAN, with Löwdin's projections of the states", "program": "our DFT code", "known_error": "In our tests on 61 crystals, our DFT code and VASP agreed within 0.05 eV on a centre and 1 point on a share nine times in ten, but another choice of orbitals often changes a share by 10 to 60% of itself, and typically moves a centre by 0.1 eV, or by 0.3 for an early metal's d and 0.7 for a metal's p."}, "notes": ["Our DFT code projects the states on free atoms' orbitals, made orthogonal by Löwdin's method, and our own script averages over energy, so counts and shares are approximate.", "A shell's centre is the mean energy of the middle 80% of its filled states, over all its element's atoms, and its marks are the means around their 10% and 90% points. Its count includes its share of the bonds, so a formally empty shell has one too.", "In our tests against measurement (in arXiv:1505.05245 and arXiv:2007.11150), r²SCAN put the d states of Zn and Cd 1.6 to 3.2 eV too high.", "Energies are from the Fermi level, and states are counted down to −12 eV, or −17 for Nb 4d and Zn 3d. A shell may have gaps between its marks, so its centre is a mean and needn't be a level. Weight in a distant band can pull a mark far out, and the centre too.", "Densities of states are of both spins, and are converged to about 5%, except beside narrow peaks and in dips. Those at the Fermi level are averaged over about 0.1 eV, so beside a steep edge they take in its tail.", "The rest of the states lies in shells that aren't named, such as most elements' outer s, or in no orbital, as between the atoms. Most metals' empty p shells aren't projected on, so their neighbours' counts and shares take in part of that weight.", "These states are calculated without spin–orbit coupling, which would split Au 5d."], "structure": {"cell": {"a": 2.955, "c": 11.591}, "sites": [["Nb", "1a", 0, 0, 0], ["Au", "2g", 0, 0, 0.3516], ["Au", "2h", 0.5, 0.5, 0.1689], ["Zn", "1d", 0.5, 0.5, 0.5]], "relaxed_in": "r²SCAN", "starting_structure": "a calculated one from the Alexandria database"}, "values": {"filled_shells": {"Nb 4d": {"electrons_per_atom": 4.3, "centre_eV": -2.43, "lower_mark_eV": -6.0, "upper_mark_eV": -0.3}, "Au 5d": {"electrons_per_atom": 9.7, "centre_eV": -4.85, "lower_mark_eV": -6.6, "upper_mark_eV": -3.1}, "Zn 3d": {"electrons_per_atom": 10.0, "centre_eV": -7.88, "lower_mark_eV": -8.3, "upper_mark_eV": -6.7}}, "states_at_the_fermi_level_per_eV_per_atom": 0.47, "mean_states_per_eV_per_atom_in_ranges_from_the_fermi_level": {"−1.5 to 0 eV": 0.47, "−0.3 to 0 eV": 0.48, "0 to 0.3 eV": 0.43, "0 to 1.5 eV": 0.4}, "shares_at_the_fermi_level_percent": {"Nb 4d": 46, "Au 5d": 16, "the rest": 38}, "states_at_the_fermi_level_per_eV_per_atom_of_its_element": {"Nb 4d": 1.29, "Au 5d": 0.11, "Zn 3d": 0.005}}, "ground_state": {"method": "r²SCAN", "program": "our DFT code", "energy_above_hull_meV_per_atom": 9, "magnetic_order": "none"}, "notes_on_the_results": {"notes": ["Within 1.5 eV of the Fermi level the density of states, per eV and atom and averaged over about 0.1 eV, is highest (0.53) at −1.25 eV. Within 1.5 eV of the Fermi level it is lowest (0.30) at +1.25 eV."]}, "run_times": {"this_property": ["Our DFT code, r²SCAN single point with density of states (6 atoms, 432 k-points, 2,904-point k-mesh for the density of states): 27 s on 4 vCPUs (AMD EPYC)."]}}